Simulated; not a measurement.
{"formula": "Ac3Cu2MnO9", "space_group": "P-3m1", "property": "orbital make-up of the electronic states", "method": {"name": "r²SCAN+U (U = 3 eV on Cu and 1.7 eV on Mn), with Löwdin's projections of the states", "program": "our DFT code", "known_error": "In our tests on eleven compounds of Cr to Ni, VASP's U, which acts on other orbitals than our DFT code's, gave the d states 1 to 9 points more of the valence edge, in one made the lowest empty state another band's, and moved the d states' centre up by up to 0.4 eV and the anion's p down by up to 0.6 in the five where those were compared, while another choice of orbitals often changes a share by 10 to 60% of itself."}, "notes": ["Our DFT code projects the states on free atoms' orbitals, made orthogonal by Löwdin's method, and our own script averages over energy, so counts and shares are approximate.", "A shell's centre is the mean energy of the middle 80% of its filled states, over all its element's atoms, and its marks are the means around their 10% and 90% points. Its count includes its share of the bonds, so a formally empty shell has one too.", "What a shell has below the lowest energy that is counted, as in the 2s bands of N, O and F, is left out, so its count can be short.", "Energies are from the valence-band top, and states are counted down to −12 eV. A shell may have gaps between its marks, so its centre is a mean and needn't be a level. Weight in a distant band can pull a mark far out, and the centre too.", "The U lowers the filled states of the shell that it acts on and raises the empty ones, so these figures depend on its size.", "The shares of the highest filled and the lowest empty state are means over any states that are degenerate with them. Those within 0.3 eV can differ, since a flatter band nearby can outweigh that state.", "The rest of the states lies in shells that aren't named, such as most elements' outer s, or in no orbital, as between the atoms. Most metals' empty p shells aren't projected on, so their neighbours' counts and shares take in part of that weight.", "The d shell of Ac is wide enough to take in part of the neighbours' states, so its weight in the filled states can be too high.", "The f shell of Ac is empty in the free atom, so its count is mixed in from other states, and its weight in the filled states depends much on the projection.", "The values leave out spin–orbit coupling.", "The remaining notes are on the crystal's structure and ground state.", "In our tests on ten oxides and oxychlorides of divalent Cu, the gap in r²SCAN with a U missed measured ones by 0.4 eV on average, and was from 1.0 too narrow to 0.4 too wide.", "r²SCAN+U can choose the wrong magnetic order, or give one to a crystal that really has none.", "Where Cu is beyond divalent, the gap and the moments can be false: r²SCAN with a U gave both to LaCuO₃, whose films are paramagnetic metals (Wang et al., arXiv:2504.07369, 2025)."], "caution": "The crystal's structure or ground state is in some doubt; see the notes after the results.", "values": {"filled_shells": {"Cu 3d": {"electrons_per_atom": 9.0, "centre_eV": -4.39, "lower_mark_eV": -6.1, "upper_mark_eV": -1.7}, "Mn 3d": {"electrons_per_atom": 4.8, "centre_eV": -4.21, "lower_mark_eV": -5.9, "upper_mark_eV": -1.4}, "Ac 6d": {"electrons_per_atom": 1.0, "centre_eV": -3.19, "lower_mark_eV": -5.5, "upper_mark_eV": -1.6}, "Ac 5f": {"electrons_per_atom": 0.4, "centre_eV": -2.9, "lower_mark_eV": -5.8, "upper_mark_eV": -1.3}, "O 2p": {"electrons_per_atom": 4.9, "centre_eV": -2.79, "lower_mark_eV": -5.5, "upper_mark_eV": -1.1}}, "shares_within_0.3_eV_of_the_valence_band_top_percent": {"O 2p": 57, "Cu 3d": 36, "Mn 3d": 2, "the rest": 5}, "shares_within_0.3_eV_of_the_conduction_band_bottom_percent": {"O 2p": 49, "Cu 3d": 36, "Mn 3d": 8, "the rest": 5}, "shares_of_the_highest_filled_state_percent": {"O 2p": 60, "Cu 3d": 35, "the rest": 4}, "shares_of_the_lowest_empty_state_percent": {"O 2p": 43, "Cu 3d": 39, "Mn 3d": 11, "Ac 5f": 1, "the rest": 7}}, "structure": {"cell": {"a": 5.555, "c": 6.816}, "sites": [["Cu", "2d", "1/3", "2/3", 0.3341], ["Mn", "1a", 0, 0, 0], ["Ac", "1b", 0, 0, 0.5], ["Ac", "2d", "1/3", "2/3", 0.83], ["O", "3f", 0.5, 0, 0.5], ["O", "6i", 0.1617, 0.8383, 0.1607]], "relaxed_in": "r²SCAN+U (U = 3 eV on Cu and 1.7 eV on Mn)", "starting_structure": "a calculated one from the Alexandria database"}, "ground_state": {"method": "r²SCAN+U", "program": "our DFT code", "energy_above_hull_meV_per_atom": 2, "magnetic_order": "antiferromagnetic"}, "notes_on_the_results": {"notes": ["The remaining notes are on the crystal's structure and ground state.", "A non-collinear magnetic order, of which none was calculated, is likely to be lower.", "In its magnetic order, a distortion strains the crystal by up to 1.8% and shifts atoms by up to 0.05 Å, which is averaged out in the structure that is given."]}, "run_times": {"this_property": ["Our DFT code, r²SCAN+U single point with density of states (30 atoms, 90 k-points, 480-point k-mesh for the density of states, spin-polarised): 5.2 min on 16 vCPUs (Intel Xeon)."]}}